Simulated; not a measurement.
{"formula": "BaSrCa2Ag4", "space_group": "R-3m", "property": "electric field gradients and quadrupole couplings", "method": {"name": "r²SCAN", "program": "dft", "known_error": "In our tests on 74 crystals, 83 quadrupole couplings of various elements lay typically 10% from the measured ones, and within 25% four times in five, though small ones can be far off."}, "notes": ["The gradients are for atoms at rest. Vzz is the tensor's principal value of largest size. A coupling is the size of eQVzz/h, for the isotope's tabulated quadrupole moment Q (Stone, IAEA, INDC(NDS)-0833, 2021). A site's number counts its element's sites in the structure's order."], "caution": "Some of these results are doubtful; see the notes after them.", "structure": {"cell": {"a": 5.449, "c": 26.725}, "sites": [["Ba", "3a", 0, 0, 0], ["Sr", "3b", 0, 0, 0.5], ["Ca", "6c", 0, 0, 0.2482], ["Ag", "6c", 0, 0, 0.1275], ["Ag", "6c", 0, 0, 0.3786]], "relaxed_in": "r²SCAN", "starting_structure": "a calculated one from the Alexandria database"}, "values": {"sites": {"Ba": {"Vzz_1e21_V_per_m2": 1.01, "asymmetry": 0.0, "Vzz_axis": "along c (towards a neighbouring Ag)", "isotope": "137Ba", "quadrupole_coupling_size_MHz": 5.77, "highest_NQR_line_MHz": 2.89}, "Sr": {"Vzz_1e21_V_per_m2": -0.54, "asymmetry": 0.0, "isotope": "87Sr", "quadrupole_coupling_size_MHz": 4.0, "highest_NQR_line_MHz": 0.667}, "Ca": {"Vzz_1e21_V_per_m2": 0.14, "asymmetry": 0.0, "isotope": "43Ca", "quadrupole_coupling_size_MHz": 0.142, "highest_NQR_line_MHz": 0.03}, "Ag1": {"Vzz_1e21_V_per_m2": 2.48, "asymmetry": 0.0}, "Ag2": {"Vzz_1e21_V_per_m2": -1.56, "asymmetry": 0.0}}}, "ground_state": {"method": "r²SCAN", "program": "dft", "energy_above_hull_meV_per_atom": 73, "magnetic_order": "none"}, "notes_on_the_results": {"notes": ["At Sr, Ca, Ag1 and Ag2, a coarser mesh of k-points may change the gradient by up to a quarter, or by 0.04 × 10²¹ V/m² where it is small."]}, "run_times": {"this_property": ["r²SCAN single point with electric field gradients, 2 runs (8 atoms): 21 s (864 k-points) and 25 s (1,728 k-points) on 16 vCPUs (Intel Xeon)."]}}